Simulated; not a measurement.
{"film": "amorphous Ga–Zn oxide (Ga:Zn = 5:1)", "atoms_in_a_cell": {"Ga": 60, "Zn": 12, "O": 102}, "method": "Plane-wave PAW calculations in our DFT code, on periodic amorphous cells of about 72 metal atoms, which a learned potential quenched and r²SCAN relaxed. The other methods are single points there, and the nuclei are at rest. DD-PBE0 has 1/ε∞ of exact exchange, and HISS is a double range-separated hybrid. DD-RSH-CAM has Thomas and Fermi's range here, counting the d shells, which isn't fitted to ε(q) as the published method's is. In the gaps that share is 0.309 and that range 1.29 Å⁻¹, while for ε∞ DD-PBE0's share is 1.11 over r²SCAN's ε∞ of the cell. The structures are from the one k-point (¼, ¼, ¼), and the levels and masses from a 2×2×2 mesh that includes Γ. Permittivities are by perturbation theory, with the field on a shifted 2×2×2 mesh. The middle of the smooth cutoff is at 540 eV, or 510 in the hybrids and 570 in TASK, and the ageing's trials were at 330.", "film's_making": "The film is modelled by 8 cubic, periodic and stoichiometric cells of 174 atoms, with no surface and no hydrogen of their own. A learned potential cooled each from a melt, at 10 K/ps from 1,900 to 700 K, at no pressure. r²SCAN relaxed the cells to zero pressure, though a cube keeps a shear stress of about 1 GPa, and aged them: it put a vacancy (neutral, and +2) or a proton at each O, or a hydride beside each metal atom, relaxed, undid that and relaxed again, and kept any form that was over 0.04 eV lower with no O–O or metal–metal bond. A wider search can still find lower ones. A sputtered or ALD film isn't made so, and its structure may differ.", "definitions": "The gap is from the highest filled level to the lowest empty one. The former is a localised tail state, so it isn't a Tauc gap. An edge's zero is the electrostatic potential within 0.5 Å of the O nuclei, less the free atom's, as a mean. It depends on the PAW datasets, so only changes between films in one method mean anything. Those aren't band offsets, since the zero moves with O's neighbours, as a core level does. The mass is the mean of three at the conduction band's minimum, with no carriers. The ions' part is harmonic and at fixed strain, and one soft mode can raise it greatly, so a film's is its cells' median. A metal atom is bonded to each O within 2.65 Å for In, 2.4 for Ga and 2.5 for Zn. The number of atoms that a state is spread over is the inverse of the sum of their shares' squares. Bragg strength is the mean of the three largest |⟨exp(ik·r)⟩|², and crystal-like atoms are counted by Steinhardt's q₆, each for the more ordered of the cations and the anions. A cell that passed 0.35 or 25% was dropped.", "known_errors": "In one cell of InGaZnO₄, Γ alone gave gaps within 0.05 eV (1.1%) of this mesh's in r²SCAN, TASK, HSE06, PBE0, DD-RSH-CAM and G₀W₀, and finer meshes raised r²SCAN's ε∞ by 0.4%. G₀W₀'s gap there, at Γ, was 21% wider from HSE06 than from r²SCAN. Before any ageing, eight cells of InGaZnO₄ that were three times as large had mean gaps at Γ 11 ± 4% narrower in r²SCAN and 7 ± 2% in HSE06 than eight of this size (with standard errors). So the gap isn't converged in size, probably since a larger cell holds a deeper tail state. In r²SCAN those cells were 1.3 ± 0.8% denser, and their mean bonds 0.1 to 0.2% longer. For ten cells drawn at random across the films, r²SCAN in VASP (at 600 eV, with its own PAW datasets) gave gaps at Γ 1.2 to 2.7% narrower than our DFT code's, and pressures of 0.8 to 1.1 GPa, which our DFT code's stiffnesses turn into 0.8 to 1.2% more volume. With harder datasets, at 750 eV and Γ alone, one of them had −0.6 GPa.", "lab_check": "Against measured films, r²SCAN's densities of InGaZnO₄, In₂O₃ and Ga₂O₃ were 2.3% off and the peaks of six bond lengths 0.9% (root mean squares), within our bars of 5 and 2%. Ten measured gaps, of eight compositions from In:Ga:Zn 1:0:1 to Ga₂O₃, were compared with the nearest of ours. On average HSE06's were 21% too narrow, which misses our bar of 15%, r²SCAN's 56%, TASK's 25% and those of G₀W₀ on r²SCAN 6%, while HISS's were 8% too wide, DD-PBE0's 9% and DD-RSH-CAM's 34%. A measured gap is an extrapolated onset, which leaves out the tail states that set these. HSE06's changes with composition were off by 18% of the measured changes (0.14 eV), within our bar of 50%. With no bar set, for InGaZnO₄ and Ga₂O₃ the root of DD-PBE0's ε∞ was 3 to 5% under the refractive index at 620 to 980 nm, and that ε∞ with the ions' part was 1 and 10% over the static permittivity. The masses and edges weren't checked.", "cell": 1, "structure_in_r²SCAN": {"cube's_side_Å": 12.7669, "positions_Å": ["Ga 8.163 8.884 2.697", "Ga 9.561 9.317 8.735", "Ga 0.921 0.312 8.290", "Ga 5.542 3.542 4.900", "Ga 3.571 4.698 9.578", "Ga 9.484 0.001 11.379", "Ga 5.976 7.426 10.779", "Ga 10.276 10.496 3.817", "Ga 1.264 7.297 10.570", "Ga 1.208 8.965 0.557", "Ga 3.695 7.044 0.146", "Ga 11.699 10.897 6.314", "Ga 11.475 7.992 1.738", "Ga 11.784 1.124 0.528", "Ga 6.007 10.911 3.742", "Ga 6.376 0.053 11.680", "Ga 0.779 3.733 4.239", "Ga 8.392 6.293 9.607", "Ga 10.993 6.834 7.639", "Ga 5.567 1.486 6.697", "Ga 11.890 5.307 12.014", "Ga 10.450 0.727 3.586", "Ga 9.005 6.379 12.473", "Ga 8.730 7.966 5.387", "Ga 2.775 10.467 3.322", "Ga 1.100 5.878 1.968", "Ga 5.893 9.799 0.360", "Ga 8.601 3.284 3.917", "Ga 0.948 0.355 3.997", "Ga 3.662 5.644 3.363", "Ga 1.278 11.788 0.692", "Ga 5.301 10.957 6.824", "Ga 6.797 8.355 7.604", "Ga 9.713 3.205 11.727", "Ga 11.178 8.442 11.513", "Ga 3.719 7.328 8.611", "Ga 2.171 11.142 6.389", "Ga 12.134 1.413 6.205", "Ga 6.670 5.257 2.246", "Ga 4.873 8.208 2.771", "Ga 5.208 10.056 9.961", "Ga 11.843 7.889 4.807", "Ga 3.983 12.504 9.013", "Ga 11.220 3.615 1.985", "Ga 10.662 3.750 6.358", "Ga 11.611 11.149 9.381", "Ga 1.642 3.645 12.621", "Ga 6.709 1.089 3.255", "Ga 1.910 6.145 5.619", "Ga 7.156 2.286 0.629", "Ga 7.530 11.889 9.091", "Ga 1.769 1.595 1.710", "Ga 1.808 10.456 10.318", "Ga 8.396 10.968 6.116", "Ga 2.457 2.948 6.814", "Ga 4.227 2.306 10.947", "Ga 4.506 3.058 1.898", "Ga 0.914 8.397 7.617", "Ga 9.644 6.137 2.615", "Ga 10.986 1.537 9.124", "Zn 1.077 3.229 9.716", "Zn 8.431 9.754 11.594", "Zn 5.156 6.037 6.572", "Zn 6.508 3.706 8.583", "Zn 8.288 11.815 1.392", "Zn 6.286 4.610 11.767", "Zn 7.899 5.175 6.633", "Zn 4.431 12.546 1.327", "Zn 10.969 4.512 9.480", "Zn 3.743 8.367 5.695", "Zn 8.613 1.376 6.669", "Zn 10.948 10.855 0.822", "O 5.796 11.935 10.021", "O 7.004 4.305 3.793", "O 7.919 0.317 10.487", "O 10.562 12.632 9.795", "O 2.696 0.266 0.693", "O 7.177 12.113 3.025", "O 10.939 9.711 10.284", "O 5.900 3.963 1.026", "O 0.553 2.194 0.355", "O 0.058 1.660 9.229", "O 1.180 1.600 6.688", "O 9.058 4.067 5.619", "O 4.381 11.331 2.971", "O 4.492 8.322 9.954", "O 4.960 6.265 11.865", "O 0.529 7.347 5.705", "O 1.778 5.539 3.719", "O 2.524 6.248 9.809", "O 5.455 11.529 0.035", "O 7.471 6.194 11.292", "O 3.409 8.760 3.765", "O 12.504 7.319 8.417", "O 5.458 1.646 12.115", "O 11.994 0.401 4.633", "O 6.269 1.756 4.922", "O 9.400 8.110 11.874", "O 1.909 11.642 4.593", "O 5.351 6.435 2.839", "O 7.054 7.571 9.239", "O 10.978 3.900 0.190", "O 10.095 11.938 2.610", "O 0.583 11.648 9.595", "O 9.704 7.435 8.856", "O 6.550 11.073 5.504", "O 0.567 7.653 1.818", "O 11.763 9.764 4.699", "O 12.239 12.162 0.133", "O 9.201 1.589 4.647", "O 1.678 10.284 1.863", "O 6.315 9.133 3.372", "O 12.745 4.338 2.642", "O 1.566 10.456 12.124", "O 11.976 3.117 5.239", "O 7.891 2.214 2.392", "O 8.493 7.250 3.581", "O 7.005 2.070 7.651", "O 5.192 1.390 2.192", "O 8.059 4.853 8.572", "O 1.478 8.836 9.518", "O 2.494 3.629 8.506", "O 7.588 9.765 1.146", "O 8.409 10.370 9.715", "O 2.755 3.533 11.167", "O 6.083 10.108 8.245", "O 9.975 5.361 11.122", "O 2.179 7.811 12.200", "O 9.830 4.336 2.957", "O 4.147 2.557 6.200", "O 10.045 11.554 5.455", "O 7.592 0.510 0.309", "O 3.410 1.204 9.811", "O 12.578 4.365 10.544", "O 11.993 9.197 0.292", "O 9.384 11.277 12.471", "O 12.340 7.044 11.309", "O 5.067 12.665 7.462", "O 10.052 2.860 9.928", "O 8.671 9.653 4.426", "O 2.490 12.309 7.749", "O 6.089 4.416 6.413", "O 6.360 9.255 11.401", "O 4.301 3.897 3.546", "O 4.627 8.571 0.961", "O 10.291 1.417 12.229", "O 3.032 6.100 1.595", "O 10.437 7.484 5.991", "O 12.229 12.505 7.192", "O 0.699 0.101 2.229", "O 7.475 7.040 6.325", "O 3.749 6.315 5.158", "O 10.583 1.994 7.265", "O 0.737 10.065 6.801", "O 8.165 12.314 7.409", "O 2.515 7.542 7.181", "O 0.787 5.205 0.216", "O 5.070 7.943 7.068", "O 1.608 4.316 5.876", "O 10.153 9.336 2.224", "O 11.244 6.997 3.347", "O 8.091 5.992 1.335", "O 10.587 6.516 0.922", "O 2.825 3.100 1.230", "O 10.939 10.236 7.867", "O 11.103 1.782 2.175", "O 7.940 3.404 12.168", "O 5.228 3.747 10.175", "O 4.652 5.721 8.473", "O 1.586 2.096 3.639", "O 8.425 9.320 7.058", "O 10.993 4.991 7.641", "O 3.524 10.886 9.816", "O 3.767 10.301 6.120"], "greatest_shear_stress_from_being_held_cubic_GPa": 0.8}, "network_in_r²SCAN": {"percent_of_atoms_by_their_number_of_bonds": {"Ga": {"4": 47, "5": 53}, "Zn": {"4": 58, "5": 42}, "O": {"2": 2, "3": 78, "4": 19, "5": 1}}, "bonds'_quartiles_Å": {"Ga–O": [1.847, 1.883, 1.944], "Zn–O": [1.948, 1.998, 2.099]}, "percent_of_linked_polyhedra_that_share": {"a corner": 86, "an edge": 14, "a face": 0}, "radius_of_a_cell's_widest_void_to_the_nuclei_Å": 2.6, "Bragg_strength": 0.14, "percent_of_crystal-like_atoms": 0, "mean_Bader_charges_e": {"Ga": 1.97, "Zn": 1.35, "O": -1.32}}, "edge_states_in_HSE06": {"highest_filled": {"atoms_that_it_is_spread_over": 13, "percent_on": {"Ga": 4, "Zn": 14, "O": 82}}, "lowest_empty": {"atoms_that_it_is_spread_over": 162, "percent_on": {"Ga": 39, "Zn": 9, "O": 52}}}, "warnings_on_these_values": ["permittivities: soft_polar_mode"], "values": {"gap, in eV": {"r²SCAN": 2.16, "TASK": 3.28, "HSE06": 3.38, "HISS": 4.34, "DD-PBE0": 4.69, "DD-RSH-CAM": 5.51, "G₀W₀ on r²SCAN": 4.15}, "valence edge against a reference at the O atoms, in eV": {"r²SCAN": -10.12, "TASK": -10.59, "HSE06": -10.98, "HISS": -11.97, "DD-PBE0": -11.82, "DD-RSH-CAM": -12.63}, "conduction edge against a reference at the O atoms, in eV": {"r²SCAN": -7.96, "TASK": -7.31, "HSE06": -7.6, "HISS": -7.63, "DD-PBE0": -7.13, "DD-RSH-CAM": -7.12}, "electron's effective mass, in m₀": {"r²SCAN": 0.278, "TASK": 0.328, "HSE06": 0.295}, "optical permittivity ε∞": {"r²SCAN": 3.6, "DD-PBE0": 3.28}, "ions' part of the static permittivity": {"r²SCAN": 8.0}, "density, in g/cm³": {"r²SCAN": 5.27}, "mean Ga–O bond, in Å": {"r²SCAN": 1.906}, "mean Zn–O bond, in Å": {"r²SCAN": 2.036}, "mean number of bonds of Ga": {"r²SCAN": 4.53}, "mean number of bonds of Zn": {"r²SCAN": 4.42}, "mean number of bonds of O": {"r²SCAN": 3.19}}, "ageing_in_r²SCAN": {"trials": 888, "of_which_lowered_the_cell": 17, "lower_forms_taken": 13, "each_cell's_fall_in_energy_eV": [1.48], "like_trials_afterwards_at_random_sites": 24, "falls_of_over_0.04_eV_in_those": []}, "note_on_the_runs": "A run of the ageing, or of its test, holds dozens to hundreds of relaxations, of which only the longest gives the steps and atoms below. A figure in a warning there is one run's.", "run_times": ["anneals by molecular dynamics, and relaxations with a learned potential, and not DFT, 7 runs (174 atoms): 143 to 1,041 s each on one shared H100.", "r²SCAN relaxation of the atoms and the volume, in our DFT code, 2 runs (174 atoms): 36 to 43 s each on 16 vCPUs (AMD EPYC).", "r²SCAN relaxations that age the cell, in our DFT code, 3 runs (173 atoms): 257 to 1,214 s each on one H200.", "r²SCAN relaxation of the atoms and the volume, in our DFT code (174 atoms): 8 s on one H200.", "permittivities by perturbation theory, in r²SCAN and then DD-PBE0, in our DFT code (174 atoms): 170 s on one H200.", "single points in r²SCAN, TASK, HSE06, HISS, DD-PBE0, DD-RSH-CAM, with the search for lower states, in our DFT code (174 atoms): 178 s on one H200.", "G₀W₀ on r²SCAN, in our DFT code (174 atoms): 33 s on one H200.", "effective masses by perturbation theory, in r²SCAN, TASK and HSE06, in our DFT code (174 atoms): 20 s on one H200.", "r²SCAN relaxations that test the cell's ageing, in our DFT code (173 atoms): 74 s on one H200."]}